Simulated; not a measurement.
{"formula": "LiInSe2", "space_group": "Pna2_1", "property": "point defect", "of": {"defect": "Se on In's site"}, "method": {"name": "r²SCAN+rVV10 supercell at one k-point, searched from several starting structures in PBEsol, corrected for its size, and set against HSE06's band edges", "program": "VASP 6.6.1, with our DFT code for the band edges and the permittivity, and pydefect 0.10.1 for the correction"}, "notes": ["Charges from +3 to −3 were calculated, in a supercell of 48 atoms whose images lie 9.9 Å apart. There, at one mean-value k-point, away from Γ, VASP relaxed 29 defect structures with PBEsol, and then, with r²SCAN+rVV10, the best at each charge that the defect held. A relaxation stops, often at its first step in the second functional, once it is predicted to gain under 4 meV more in the first or 8 meV in the second, and that gain is counted. One that runs out of steps may have up to 50 meV left. The size correction (after Kumagai and Oba) uses a static permittivity of 7.5 to 8.4 by axis.", "The remaining notes are on the crystal's structure and ground state.", "The gap in r²SCAN+rVV10 is typically 20 to 30% too narrow, by our tests."], "caution": "Some of these results are doubtful; see the notes after them.", "values": {"host_band_gap_eV": 2.66, "stable_charges": [1, 0, -1, -3], "transition_levels": [{"charges": "+1/0", "above_valence_band_eV": 1.05, "below_conduction_band_eV": 1.6}, {"charges": "0/-1", "above_valence_band_eV": 1.43, "below_conduction_band_eV": 1.22}, {"charges": "-1/-3", "above_valence_band_eV": 2.56, "below_conduction_band_eV": 0.1}], "formation_energy_with_fermi_level_at_valence_band_top_eV": {"+2": 0.77, "+1": 0.56, "0": 1.61, "-1": 3.05, "-2": 5.72, "-3": 8.16}, "formation_energy_with_fermi_level_in_mid_gap_eV": 1.61, "growth_for_these_energies": {"favours_the_defect": "most", "chemical_potentials_from_elements_at_0_K_eV": {"Se": 0.0, "In": -1.97}, "in_equilibrium_with": ["elemental Se", "solid Li₂Se from the Materials Project"]}, "opposite_growth": {"chemical_potentials_from_elements_at_0_K_eV": {"Se": -1.32, "In": 0.0}, "in_equilibrium_with": ["elemental In", "solid Li₂Se from the Materials Project"], "adds_to_formation_energy_eV": 3.29}, "unpaired_electrons": {"+1": 0, "0": 1, "-1": 0, "-3": 0}, "capture_of_a_carrier": {"charge_before": -1, "captures": "hole", "zero_phonon_line_eV": 1.43, "relaxation_energy_eV": 0.44, "mean_phonon_energy_meV": 18, "huang_rhys_factor": 23.8, "classical_barrier_to_nonradiative_capture_eV": 0.56, "emission_peak_if_radiative_eV": 0.99, "emission_width_at_300_K_eV": 0.36}}, "structure": {"cell": {"a": 7.22, "b": 8.419, "c": 6.824}, "sites": [["Li", "4a", 0.0872, 0.1233, 0], ["In", "4a", 0.0802, 0.6257, 0.0019], ["Se", "4a", 0.0811, 0.6307, 0.3823], ["Se", "4a", 0.0824, 0.121, 0.3722]], "relaxed_in": "r²SCAN+rVV10", "starting_structure": "a calculated one from the Materials Project"}, "ground_state": {"method": "r²SCAN+rVV10", "program": "our DFT code", "energy_above_hull_meV_per_atom": 0, "magnetic_order": "none"}, "notes_on_the_results": {"notes": ["Aligned by the mean electrostatic potential, HSE06's valence-band top lies 0.29 eV below r²SCAN+rVV10's, and its conduction-band bottom 0.19 eV above r²SCAN+rVV10's, whose gap is 2.17 eV with the supercell's settings. Unless it is said below, a deep level stays put while those edges move, so its depth changes by that edge's shift.", "The level (−1/−3) takes more than one electron at once (negative U), and there the charge −2 lies 0.12 eV higher.", "At a charge of +1, it has 4 Se at 2.54 to 2.59 Å, where In had 4 Se at 2.59 Å. At a charge of 0, with one unpaired electron and 86% of the atoms' spin on two Se, it has 4 Se at 2.56 to 3.02 Å, where In had 4 Se at 2.59 Å, and lies 0.6 Å off the site. At a charge of −1, it has 3 Se at 2.53 to 2.63 Å, where In had 4 Se at 2.59 Å (of which 1 Se is now 3.47 Å away), and lies 1.0 Å off the site. At a charge of −3, it has 2 Se at 2.61 to 2.76 Å, 1 In at 2.68 Å and 1 Li at 2.75 Å, where In had 4 Se at 2.59 Å (of which 2 Se are now 3.56 to 4.31 Å away), and lies 1.6 Å off the site, and one Se atom has moved 1.1 Å away from the defect's site.", "At a charge of −1 the defect can capture a hole from the valence-band top, which frees 1.43 eV. The atoms then move, by 5.0 amu^½ Å in mass-weighted distance, and give 0.44 eV to phonons, so the emission peaks at 0.99 eV. Of that relaxation, 0.10 eV is the correction for the cell's size, mostly for the ions' polarisation beyond it. The motion and its forces are only those within the cell. By the forces that set off that motion, the phonons' mean energy is 18 meV, and so the Huang–Rhys factor is 24. That makes the band 0.21 eV wide at half its height in the cold, and 0.36 eV at 300 K. The two states' parabolas cross 0.56 eV up, which is the classical barrier to capture without light. Any error in HSE06's gap passes into these energies. Stiff modes rule the phonons' mean energy, so the Huang–Rhys factor is a lower bound. In our tests in GaN, this method's emission peaks were 0.15 to 0.9 eV too low.", "That near the conduction-band bottom, and at so high a charge, (−1/−3) may not lie in the gap at all, given the error of the correction for the cell's size.", "With the Fermi level at the valence-band top, the formation energy is 1.96 eV at a charge of +3. By these runs that charge is never stable, and in a larger cell the defect may not keep it.", "The size correction reaches 1.9 eV, so the energy at a charge of −3 is less sure. The level (−1/−3) lies inside r²SCAN's own conduction band, and would leave the gap if it moved with that edge to HSE06's. Only the nearest neighbours are listed, so longer bonds may be left out. HSE06 often makes so wide a gap too narrow, by a few tenths of an eV or, in the widest, by over 2 eV, so levels may lie further from one edge or both than is given, and one just inside the true gap may be missed. The edges' error also passes into the formation energies of charged states, and of those with a shallow or localised carrier.", "Another form of this crystal is 1 meV per atom lower, so this one may be unstable to a distortion that this supercell can't hold."], "on_the_method": {"known_error": "This sort of defect wasn't checked systematically, but donors' levels deeper than 0.1 eV were 0.4 eV from measured ones on average, and anion vacancies' 0.6 eV; formation energies were 0.5 eV off for Schottky and Frenkel pairs, nearly all in halides, and a like calculation of neutral oxygen vacancies was 0.8 eV off."}}, "run_times": {"this_property": ["Our DFT code, r²SCAN single point, 2 runs (16 atoms): 13 s (24 k-points) and 29 s (96 k-points) on 4 vCPUs (Intel Xeon 6975P-C).", "Our DFT code, r²SCAN single point with band energies, 3 runs (16 atoms): from 15 s (24 k-points, bands at 4 k-points) to 53 s (54 k-points, bands at 4 k-points) on 4 vCPUs (Intel Xeon), summing to 2.0 min.", "Our DFT code, HSE06 single point (16 atoms, 36 k-points): 1.8 min on 16 vCPUs (AMD EPYC).", "Our DFT code, r²SCAN DFPT Γ-point phonons, permittivity and Born charges with their ground state (16 atoms, 36 k-points, further k-points of its own for the field's response): 73 s on 16 vCPUs (AMD EPYC).", "pydefect, finite-size charge corrections, 33 runs: 2 to 3 s each on 4 vCPUs (Intel Xeon), summing to 69 s.", "Its runs, timed or not, include those on the perfect crystal, and any on an element, but not those behind its hull of competing phases."]}}